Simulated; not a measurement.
{"formula": "MnPSe3", "space_group": "C2/m", "property": "Bader charges", "method": {"name": "r²SCAN+rVV10, with Bader's analysis of the density", "program": "our DFT code", "known_error": "In our tests on over 100 crystals, our DFT code's and VASP's mean charges of an element differed by 0.01 e in the median, and by about 0.3 e at most, in perchlorates, where our DFT code's match a calculation with all the electrons."}, "notes": ["A Bader charge is not an oxidation state: in a salt it's usually smaller, and in an alloy it also counts how the atoms share the space.", "Our own script averages the atoms' charges, and gives any maximum of the density on a bond between two like atoms of a non-metal or metalloid to those atoms.", "The remaining notes are on the crystal's structure and ground state.", "Without a U, the gap in r²SCAN+rVV10 of a compound with moments on an open d shell can be several times too narrow.", "r²SCAN+rVV10 can choose the wrong magnetic order, or give one to a crystal that really has none."], "values": {"mean_charges_e": {"Mn": 1.16, "P": 0.42, "Se": -0.53}, "mean_basin_volumes_Å3": {"Mn": 12.6, "P": 14.5, "Se": 30.3}}, "structure": {"cell": {"a": 6.347, "b": 11.002, "c": 7.074, "beta": 107.01}, "sites": [["Mn", "4g", 0, 0.1673, 0], ["P", "4i", 0.4463, 0, 0.8356], ["Se", "4i", 0.2483, 0, 0.2501], ["Se", "8j", 0.2483, 0.3336, 0.2515]], "relaxed_in": "r²SCAN+rVV10", "starting_structure": "a calculated one from the Open Quantum Materials Database"}, "ground_state": {"method": "r²SCAN+rVV10", "program": "our DFT code", "energy_above_hull_meV_per_atom": 0, "magnetic_order": "antiferromagnetic"}, "run_times": {"this_property": ["Our DFT code, r²SCAN+rVV10 single point with Bader charges (10 atoms, 180 k-points, spin-polarised): 36 s on 16 vCPUs (AMD EPYC)."]}}